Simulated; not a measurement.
{"formula": "FePd9Ga2", "space_group": "P4/mmm", "property": "Bader charges", "method": {"name": "r²SCAN, with Bader's analysis of the density", "program": "our DFT code", "known_error": "In our tests on over 100 crystals, our DFT code's and VASP's mean charges of an element differed by 0.01 e in the median, and by about 0.3 e at most, in perchlorates, where our DFT code's match a calculation with all the electrons."}, "notes": ["A Bader charge is not an oxidation state: in a salt it's usually smaller, and in an alloy it also counts how the atoms share the space.", "Our own script averages the atoms' charges, and gives any maximum of the density on a bond between two like atoms of a non-metal or metalloid to those atoms.", "Electrons between the atoms, as in an electride, count as an atom's unless the density has a maximum there.", "The remaining notes are on the crystal's structure and ground state.", "r²SCAN puts the magnetic metals Cr, Fe and Co too low in energy beside many of their compounds, so one that has been made can seem unstable, most of all where that element is among its competing phases.", "r²SCAN can give a metal moments that are too large, or that the real one lacks, and can choose the wrong order."], "caution": "The crystal's structure or ground state is in some doubt; see the notes after the results.", "values": {"mean_charges_e": {"Fe": 0.86, "Pd": -0.25, "Ga": 0.68}, "mean_basin_volumes_Å3": {"Fe": 10.7, "Pd": 15.6, "Ga": 12.0}}, "structure": {"cell": {"a": 3.892, "c": 11.543}, "sites": [["Fe", "1a", 0, 0, 0], ["Pd", "1c", 0.5, 0.5, 0], ["Pd", "2e", 0, 0.5, 0.5], ["Pd", "2h", 0.5, 0.5, 0.332], ["Pd", "4i", 0, 0.5, 0.1641], ["Ga", "2g", 0, 0, 0.3345]], "relaxed_in": "r²SCAN", "starting_structure": "a calculated one, made by putting other elements into a structure from the Materials Project or the Crystallography Open Database and relaxing it with the learned potential PET-OMat"}, "ground_state": {"method": "r²SCAN", "program": "our DFT code", "energy_above_hull_meV_per_atom": 44, "magnetic_order": "antiferromagnetic", "kind_of_order_is_decided_in_this_method": false}, "notes_on_the_results": {"notes": ["The remaining notes are on the crystal's structure and ground state.", "The magnetic order is undecided, since the lowest states are too close to rank with confidence."]}, "run_times": {"this_property": ["Our DFT code, r²SCAN single point with Bader charges (24 atoms, 324 k-points, spin-polarised): 71 s on 16 vCPUs (AMD EPYC)."]}}